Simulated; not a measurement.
{"formula": "Ag3SbSe2S2", "space_group": "C2", "property": "band gap under pressure", "method": {"name": "r²SCAN+rVV10, from cells of slightly less and more volume with the shape and atoms relaxed, at 0 K", "program": "dft", "known_error": "In our tests of r²SCAN on nine mostly stiff crystals without moments, the gap's dE/d ln V was on average 1.0 eV from the measured one and its dE/dP 7 meV per GPa, though a soft crystal's error per GPa can be many times that."}, "notes": ["The slopes leave out spin–orbit coupling, which can change them.", "The remaining notes are on the crystal's structure and ground state.", "r²SCAN+rVV10 puts Cu's and Ag's filled d levels too high, so such a compound's gap is typically 0.6 to 1.1 eV too narrow, and can close."], "caution": "The crystal's structure or ground state is in some doubt; see the notes after the results.", "values": {"gap_slope_with_pressure_meV_per_GPa": 54.3, "gap_slope_with_log_volume_eV": -2.01, "least_direct_gap_slope_with_log_volume_eV": -2.01, "hydrostatic_bulk_modulus_GPa": 37.0}, "structure": {"cell": {"a": 12.639, "b": 5.698, "c": 6.149, "beta": 118.61}, "sites": [["Ag", "2a", 0, 0, 0], ["Ag", "4c", 0.2191, 0.3434, 0.2694], ["Sb", "2b", 0, 0.4438, 0.5], ["Se", "4c", 0.1435, 0.169, 0.8354], ["S", "4c", 0.1099, 0.6717, 0.3511]], "relaxed_in": "r²SCAN+rVV10", "starting_structure": "a calculated one from the Open Quantum Materials Database"}, "ground_state": {"method": "r²SCAN+rVV10", "program": "dft", "energy_above_hull_meV_per_atom": 42, "band_gap_eV": 0.54, "band_gap_with_spin_orbit_eV": 0.54, "magnetic_order": "none"}, "notes_on_the_results": {"notes": ["With 2% less and more volume (steps of 0.02 in ln V), and the shape and atoms relaxed, the pressure changes by +0.81 and −0.67 GPa, which is a bulk modulus of 37.0 GPa. Each 1% of volume changes a by 0.47%, b by 0.44% and c by −0.04%, and the angles too.", "The r²SCAN+rVV10 gap changes by +36 meV when squeezed and by −44 meV when stretched, so dE/d ln V is −2.01 eV and dE/dP is 54.3 meV per GPa.", "The gap stays direct, so the least direct gap has nearly the same slope.", "The remaining notes are on the crystal's structure and ground state.", "The crystal's relaxation moved far from the starting structure."]}, "run_times": {"this_property": ["r²SCAN+rVV10 relaxation in a fixed cell, 9 runs (8 atoms, 200 k-points): from 10 s (3 steps) to 32 s (6 steps) on 16 vCPUs, summing to 3.3 min.", "r²SCAN+rVV10 single point with band energies (8 atoms, 120 k-points, bands at 63 k-points): 12 s on 16 vCPUs (AMD EPYC).", "r²SCAN+rVV10 single point with band energies, 2 runs (8 atoms, 120 k-points, bands at 48 k-points): 16 s each on 4 vCPUs (AMD EPYC).", "Together these used 58 vCPU-minutes."]}}